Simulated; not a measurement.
{"formula": "Ba3Ag", "space_group": "Immm", "property": "optical response and colour of a metal", "method": {"name": "r²SCAN", "program": "dft", "known_error": "In our tests on 21 metals, its reflectance near 633 nm missed the measured one by 4 percentage points in the median, but by 19 to 28 in copper, TiN and AuAl₂, and in an earlier test by 38 in VN."}, "notes": ["The spectrum is that of independent particles, without local fields or spin–orbit coupling. The free electrons' damping isn't calculated, but taken as 0.1 eV. The transitions between bands are smeared by 0.1 eV, and their lifetimes, which would smooth peaks and dips, are left out.", "A reflectance is a flat surface's at normal incidence, and the colour is that of its mirror reflection in daylight. They and ε are means over polarisations. The film is free-standing and has that mean ε, and the sunlight is AM1.5G. The sphere is far smaller than the wavelength, and a value for a range is a mean over photon energy. The dip is the lowest clear local minimum from 390 to 750 nm, and its place is only rough.", "r²SCAN puts the filled d bands of Ag too high, so any transitions from them begin too low, in a true metal by some tenths of an eV. These are the figures of the magnetic order that is given, and can change much with that order. The plasma energy and colour can be far off if the moments are false.", "The lowest plasmon is taken as the first energy at which ε₁ rises through zero with an ε₂ under 2, or under 5 if that zero is sharp. The strongest peak of energy loss can lie far higher.", "The remaining notes are on the crystal's structure and ground state.", "r²SCAN can give a metal moments that are too large, or that the real one lacks, and can choose the wrong order."], "structure": {"cell": {"a": 4.306, "b": 6.403, "c": 14.245}, "sites": [["Ba", "2a", 0, 0, 0], ["Ba", "4j", 0.5, 0, 0.3184], ["Ag", "2c", 0.5, 0.5, 0]], "relaxed_in": "r²SCAN", "starting_structure": "a calculated one from the Alexandria database"}, "values": {"unscreened_plasma_energy_of_free_electrons_eV": 2.32, "least_unscreened_plasma_energy_over_polarisations_eV": 1.66, "polarisation_of_plasmon_and_onset": "along a", "lowest_plasmon_eV": 4.44, "interband_onset_eV": null, "width_of_clear_window_above_plasmon_eV": 0.0, "reflectance_percent": {"450 nm": 42, "550 nm": 44, "633 nm": 48, "650 nm": 48}, "permittivity_at_633_nm": {"ε1": -2.6, "ε2": 8.9}, "dip_in_reflectance": {"wavelength_nm": 480, "reflectance_percent": 41}, "interband_ε2": {"0.5 eV": 37, "0.75 eV": 30, "1 eV": 25, "1.25 eV": 16, "1.5 eV": 12, "2 eV": 8.5, "3 eV": 6.2, "5 eV": 2.6}, "plasmonic_quality_−ε1/ε2_at_633_nm": 0.3, "colour_CIELAB": {"L*": 72, "a*": 3, "b*": 2, "C*": 4}, "sunlight_absorbed_by_an_opaque_piece_percent": 48, "daylight_through_a_10_nm_film_percent": 48, "width_of_hyperbolic_range_eV": 0.0, "absorption_of_a_small_sphere_in_water_um2_per_um3": {"400 to 700 nm": 35, "700 to 1350 nm": 10}, "mean_interband_ε2_from_800_to_2500_nm": 24}, "ground_state": {"method": "r²SCAN", "program": "dft", "energy_above_hull_meV_per_atom": 43, "magnetic_order": "ferromagnetic", "kind_of_order_is_decided_in_this_method": false}, "notes_on_the_results": {"notes": ["The free electrons' plasma energy is 2.32 eV (2.6 along a, 2.6 along b and 1.7 along c). The plasmon is given for light polarised along a, where the crystal conducts best. That polarisation's ε₁ first rises through zero at 2.21 eV, but with an ε₂ of 7.5 that is too damped to count as a plasmon. The lowest zero that is sharp, or has little loss, is the plasmon at 4.44 eV. By axis, the lowest plasmons are: 4.44 eV (a zero at 2.21 eV is too damped) along a, 6.46 eV along b and 7.85 eV (a zero at 0.20 eV is too damped) along c.", "For light polarised along a, the ε₂ of the transitions between bands is already over 1 at 0.3 eV, the lowest energy that is looked at, so no onset is given. It is over 1 at the plasmon, so no clear window, in which it would stay under 1, opens there.", "At 633 nm, depending on the polarisation, it reflects 45% along a, 46% along b and 53% along c, a contrast of 7 points by the unrounded values.", "Between 0.5 and 5 eV, a small sphere of it in water absorbs with its most prominent peak at 3.64 eV, where its cross-section for each volume is 92 μm² per μm³ and ε is −2.5 + 3.1i for the polarisation that absorbs most. The sphere's plasmon needs ε₁ near −3.5 and a small ε₂.", "From 6.47 eV to 7.31 eV, ε₁ is negative for one polarisation and positive for another, and that is the widest of several such stretches. But to count as hyperbolic it has to be larger in size than ε₂ in both, and no such range is 0.05 eV wide. Within that stretch it comes nearest at 7.16 eV, where ε is −0.08 + 1.2i along a, 0.08 + 0.93i along b and −0.17 + 1.2i along c.", "The remaining notes are on the crystal's structure and ground state.", "Another structure of this formula, one from Alexandria in space group Cmcm, lies 33 meV per atom below the crystal."]}, "run_times": {"this_property": ["r²SCAN single point with independent-particle optics (4 atoms, 1,280 k-points, 640-point k-mesh for the optics, 92 bands, k·p interpolation between the k-points, spin-polarised): 80 s on 16 vCPUs (Intel Xeon)."]}}